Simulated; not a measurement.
{"series": "Ag through graphene with a single C vacancy, under biaxial tension", "what_changes": "the strain", "about": "These values are gathered from the members' own records, and the series may have further members that aren't given here. A pair of members is compared in the methods that have both. The methods disagree on it if two put it in opposite orders, each by more than any stated margin, and it's otherwise too close to tell if one is within that margin. Signs are counted likewise. A percentage is null where the mean size is within the margin. Agreement between methods doesn't show that they're right.", "quantities": [{"quantity": "the barrier for one neutral atom to pass through, from where it lands on the upper face (0 where it falls into the opening; a low one can hide a deep trap, as it leaves out the energy to get away), in eV", "methods_and_checks": ["Plane-wave PAW DFT in our DFT code, on a neutral, free-standing sheet. r²SCAN+rVV10 (in TaS₂ and NbS₂, rev-vdW-DF2) relaxed the minima and paths, which the learned potential PET-MAD-S 1.6 proposed, and the other functionals are single points at its structures. The barriers are unchecked, as we found no measured one for a metal's passage through a known opening. Against related measurements, mostly on supported sheets or bulk crystals, r²SCAN+rVV10 missed two of our marks. Taking a top under the free atom's energy plus 0.3 eV as passable, it gave 4 of 5 reported outcomes (3 of them inferred with DFT's help), but not the only one that was blocked, Au at bilayer silica. For K on graphene it gave a binding 46% (0.46 eV) stronger, and a height just over 7% lower, than those on graphite, against marks of 25% and 7%. It met our marks on 6 bond lengths in graphene's holes (1.2% off on average; 4 are EXAFS fits of N-doped carbon powders) and on adatoms' sites and magnetism (5 of 6 right, but not Co's site). The search can miss a lower path or minimum. A second one, with other random starts and twice the effort, moved 5 of 58 random cases' barriers by over 0.1 eV: one down by 0.4 eV (53%), and four up by 8 to 14%. Another learned potential led DFT to a barrier over 0.1 eV lower in 2 of 27 (by 4 to 5%), and to such a deeper minimum in 1 of 28 (by 7% of its binding). Cells about twice as large moved 10 barriers by 0.05 eV on average (1.5% of their mean, but 45% of the smallest), and their binding energies by up to 7%, though the cases that depend most on the k-mesh weren't among them. In 4 cases VASP, on the same structures, differed by up to 0.02 eV in the barrier (at most 8%) and up to 0.13 eV in the binding energy (29% of that one)."], "members": [{"member": "0%", "r²SCAN+rVV10": 2.91, "HSE06+rVV10": 3.07, "rev-vdW-DF2": 2.94, "RPBE": 3.18}, {"member": "2%", "r²SCAN+rVV10": 2.39, "HSE06+rVV10": 2.39, "rev-vdW-DF2": 2.35, "RPBE": 2.63}, {"member": "4%", "note": "In r²SCAN+rVV10 the opening holds the atom 2.4 eV more tightly than the perfect sheet does, so getting away costs more than passing.", "r²SCAN+rVV10": 1.65, "HSE06+rVV10": 1.71, "rev-vdW-DF2": 1.63, "RPBE": 1.91}, {"member": "6%", "note": "In r²SCAN+rVV10 the opening holds the atom 2.8 eV more tightly than the perfect sheet does, so getting away costs more than passing.", "r²SCAN+rVV10": 1.2, "HSE06+rVV10": 1.15, "rev-vdW-DF2": 1.2, "RPBE": 1.48}], "agreement": {"margin": 0.1, "all methods": {"on_each_member's_sign": {"agree": 4, "disagree": 0}, "on_each_pair's_order": {"agree": 6, "disagree": 0}}, "HSE06+rVV10 against r²SCAN+rVV10": {"on_each_member's_sign": {"agree": 4, "disagree": 0}, "on_each_pair's_order": {"agree": 6, "disagree": 0}, "mean_difference": 0.0425, "mean_absolute_difference_as_percent_of_the_mean_size": 3.3, "mean_absolute_difference_in_changes_between_members_as_percent_of_their_mean_size": 11.8}, "rev-vdW-DF2 against r²SCAN+rVV10": {"on_each_member's_sign": {"agree": 4, "disagree": 0}, "on_each_pair's_order": {"agree": 6, "disagree": 0}, "mean_difference": -0.0075, "mean_absolute_difference_as_percent_of_the_mean_size": 1.1, "mean_absolute_difference_in_changes_between_members_as_percent_of_their_mean_size": 3.9}, "RPBE against r²SCAN+rVV10": {"on_each_member's_sign": {"agree": 4, "disagree": 0}, "on_each_pair's_order": {"agree": 6, "disagree": 0}, "mean_difference": 0.262, "mean_absolute_difference_as_percent_of_the_mean_size": 12.9, "mean_absolute_difference_in_changes_between_members_as_percent_of_their_mean_size": 2.2}}}, {"quantity": "the atom's binding energy in the deepest minimum that was found at the opening with the sheet's atoms in their places, from the free atom (positive where it binds), in eV", "methods_and_checks": ["Plane-wave PAW DFT in our DFT code, on a neutral, free-standing sheet. r²SCAN+rVV10 (in TaS₂ and NbS₂, rev-vdW-DF2) relaxed the minima and paths, which the learned potential PET-MAD-S 1.6 proposed, and the other functionals are single points at its structures. The barriers are unchecked, as we found no measured one for a metal's passage through a known opening. Against related measurements, mostly on supported sheets or bulk crystals, r²SCAN+rVV10 missed two of our marks. Taking a top under the free atom's energy plus 0.3 eV as passable, it gave 4 of 5 reported outcomes (3 of them inferred with DFT's help), but not the only one that was blocked, Au at bilayer silica. For K on graphene it gave a binding 46% (0.46 eV) stronger, and a height just over 7% lower, than those on graphite, against marks of 25% and 7%. It met our marks on 6 bond lengths in graphene's holes (1.2% off on average; 4 are EXAFS fits of N-doped carbon powders) and on adatoms' sites and magnetism (5 of 6 right, but not Co's site). The search can miss a lower path or minimum. A second one, with other random starts and twice the effort, moved 5 of 58 random cases' barriers by over 0.1 eV: one down by 0.4 eV (53%), and four up by 8 to 14%. Another learned potential led DFT to a barrier over 0.1 eV lower in 2 of 27 (by 4 to 5%), and to such a deeper minimum in 1 of 28 (by 7% of its binding). Cells about twice as large moved 10 barriers by 0.05 eV on average (1.5% of their mean, but 45% of the smallest), and their binding energies by up to 7%, though the cases that depend most on the k-mesh weren't among them. In 4 cases VASP, on the same structures, differed by up to 0.02 eV in the barrier (at most 8%) and up to 0.13 eV in the binding energy (29% of that one)."], "members": [{"member": "0%", "r²SCAN+rVV10": 2.04, "HSE06+rVV10": 1.82, "rev-vdW-DF2": 1.83, "RPBE": 1.08}, {"member": "2%", "r²SCAN+rVV10": 2.45, "HSE06+rVV10": 2.32, "rev-vdW-DF2": 2.31, "RPBE": 1.55}, {"member": "4%", "r²SCAN+rVV10": 2.74, "HSE06+rVV10": 2.7, "rev-vdW-DF2": 2.68, "RPBE": 1.89}, {"member": "6%", "r²SCAN+rVV10": 3.14, "HSE06+rVV10": 3.1, "rev-vdW-DF2": 3.01, "RPBE": 2.19}], "agreement": {"margin": 0.1, "all methods": {"on_each_member's_sign": {"agree": 4, "disagree": 0}, "on_each_pair's_order": {"agree": 6, "disagree": 0}}, "HSE06+rVV10 against r²SCAN+rVV10": {"on_each_member's_sign": {"agree": 4, "disagree": 0}, "on_each_pair's_order": {"agree": 6, "disagree": 0}, "mean_difference": -0.108, "mean_absolute_difference_as_percent_of_the_mean_size": 4.1, "mean_absolute_difference_in_changes_between_members_as_percent_of_their_mean_size": 17.5}, "rev-vdW-DF2 against r²SCAN+rVV10": {"on_each_member's_sign": {"agree": 4, "disagree": 0}, "on_each_pair's_order": {"agree": 6, "disagree": 0}, "mean_difference": -0.135, "mean_absolute_difference_as_percent_of_the_mean_size": 5.2, "mean_absolute_difference_in_changes_between_members_as_percent_of_their_mean_size": 12.8}, "RPBE against r²SCAN+rVV10": {"on_each_member's_sign": {"agree": 4, "disagree": 0}, "on_each_pair's_order": {"agree": 6, "disagree": 0}, "mean_difference": -0.915, "mean_absolute_difference_as_percent_of_the_mean_size": 35.3, "mean_absolute_difference_in_changes_between_members_as_percent_of_their_mean_size": 10.6}}}]}